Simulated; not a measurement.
{"formula": "La2ZrNi9", "space_group": "R-3m", "property": "optical response and colour of a metal", "method": {"name": "r²SCAN", "program": "dft", "known_error": "In our tests on 21 metals, its reflectance near 633 nm missed the measured one by 4 percentage points in the median, but by 19 to 28 in copper, TiN and AuAl₂, and in an earlier test by 38 in VN."}, "notes": ["The spectrum is that of independent particles, without local fields or spin–orbit coupling. The free electrons' damping isn't calculated, but taken as 0.1 eV. The transitions between bands are smeared by 0.1 eV, and their lifetimes, which would smooth peaks and dips, are left out.", "A reflectance is a flat surface's at normal incidence, and the colour is that of its mirror reflection in daylight. They and ε are means over polarisations. The film is free-standing and has that mean ε, and the sunlight is AM1.5G. The sphere is far smaller than the wavelength, and a value for a range is a mean over photon energy.", "r²SCAN misplaces the f levels of La, so the transitions from or to them are unreliable.", "The lowest plasmon is taken as the first energy at which ε₁ rises through zero with an ε₂ under 2, or under 5 if that zero is sharp. The strongest peak of energy loss can lie far higher. Over 8 eV ε₁ often grazes zero, so the plasmon can be many eV wide, and another zero could have counted. Its energy hasn't been tested against measurement."], "structure": {"cell": {"a": 4.864, "c": 25.154}, "sites": [["La", "6c", 0, 0, 0.1363], ["Zr", "3a", 0, 0, 0], ["Ni", "3b", 0, 0, 0.5], ["Ni", "6c", 0, 0, 0.3329], ["Ni", "18h", 0.166, 0.834, 0.4108]], "relaxed_in": "r²SCAN", "starting_structure": "a calculated one from the Alexandria database"}, "values": {"unscreened_plasma_energy_of_free_electrons_eV": 2.52, "polarisation_of_plasmon_and_onset": "none, as they are those of the mean ε", "lowest_plasmon_eV": 11.02, "interband_onset_eV": null, "reflectance_percent": {"450 nm": 55, "550 nm": 59, "633 nm": 62, "650 nm": 61}, "permittivity_at_633_nm": {"ε1": -4.6, "ε2": 26}, "interband_ε2": {"0.5 eV": 73, "0.75 eV": 62, "1 eV": 63, "1.25 eV": 42, "1.5 eV": 33, "2 eV": 25, "3 eV": 16, "5 eV": 9.2}, "plasmonic_quality_−ε1/ε2_at_633_nm": 0.17, "colour_CIELAB": {"L*": 81, "a*": 2, "b*": 3, "C*": 4}, "sunlight_absorbed_by_an_opaque_piece_percent": 38, "daylight_through_a_10_nm_film_percent": 20, "width_of_hyperbolic_range_eV": 0.0, "absorption_of_a_small_sphere_in_water_um2_per_um3": {"400 to 700 nm": 14, "700 to 1350 nm": 3.8}, "mean_interband_ε2_from_800_to_2500_nm": 53}, "ground_state": {"method": "r²SCAN", "program": "dft", "energy_above_hull_meV_per_atom": 73, "magnetic_order": "none"}, "notes_on_the_results": {"notes": ["The free electrons' plasma energy is 2.52 eV (2.5 across c and 2.6 along c). The mean ε₁ first rises through zero at 0.47 eV, but with an ε₂ of 83 that is too damped to count as a plasmon. The lowest zero that is sharp, or has little loss, is the plasmon at 11.02 eV.", "The mean ε₂ of the transitions between bands is already over 1 at 0.3 eV, the lowest energy that is looked at, so no onset is given. A clear window, in which it stays under 1 just above the plasmon, is looked for only where the plasmon lies under 5 eV.", "The absorption of a small sphere of it in water has no strong, clear peak between 0.5 and 5 eV, but rises to 59 μm² per μm³ by 5 eV. The sphere's plasmon needs ε₁ near −3.5 and a small ε₂.", "From 1.16 eV to 1.36 eV, ε₁ is negative for one polarisation and positive for another, and that is the widest of several such stretches. But to count as hyperbolic it has to be larger in size than ε₂ in both, and no such range is 0.05 eV wide. Within that stretch it comes nearest at 1.28 eV, where ε is 1.5 + 42i across c and −17 + 40i along c."]}, "run_times": {"this_property": ["r²SCAN single point with independent-particle optics (12 atoms, 392 k-points, 227 bands, k·p interpolation between the k-points): 3.5 min on 4 vCPUs (Intel Xeon)."]}}